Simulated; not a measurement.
{"title": "Hf dissolved in Au", "series": ["Guests in Au, on the host's site", "Hf in elemental metals, on the host's site"], "method": "Plane-wave PAW DFT in our DFT code, in a neutral periodic cell of the ideal crystal, of fixed size, at 0 K, with no zero-point energy or spin–orbit coupling. The learned potential PET-MAD-S 1.6 proposed starting structures, and gives none of the values. r²SCAN relaxed them with quicker settings: a 2×2×2 k-mesh, a smearing of 0.2 eV, coarser grids, larger cores for a host's late metals, and plane waves that fade out around 390 eV. r²SCAN's energies are single points at those structures, on a 6×6×6 mesh (interpolated from a coarser one) with that cutoff at 450 eV and a search for lower electronic and magnetic states, and are extrapolated from a smearing of 0.1 eV to none. PBEsol, RPBE and optB86b-vdW gave single points on the coarse mesh, with spin only where r²SCAN has moments and with those structures stretched to each one's own lattice, and take r²SCAN's correction for the mesh.", "definitions": "A solution energy is that of putting one guest atom in the crystal, and is positive where that costs energy. The guest comes from hexagonal close-packed Hf. A removed host atom joins the host. A relaxation volume is by how much the defect would swell a free crystal, from the cell's pressure. The strain energy is roughly what that swelling would take off the solution energy, and hasn't been taken off. A route's highest saddle includes the making of any vacancy, and so is its activation energy in equilibrium, along its easiest direction. Routes and sites that aren't listed aren't compared, and may be lower.", "known_errors": "These solution energies haven't been checked against measurements. In metals, solutes' activation energies by vacancies were on average 6% off the measured ones, and their differences 74%. That misses our mark for the differences. In tests, a final mesh 1.6 times as dense moved 9 solution energies by 0.03 eV on average (0.9% of their size, and 0.06 eV at most). Cells of twice the size moved 15 solution energies by 0.05 eV on average (1.4% of their size, and 0.19 eV at most). VASP in our DFT code's place moved 9 solution energies by 0.01 eV on average (0.3% of their size, and 0.03 eV at most).", "host": {"name": "Au", "structure": "face-centred cubic", "space_group": "Fm-3m (225)", "r²SCAN lattice constants, Å": [4.125, 4.125, 4.125], "r²SCAN bulk modulus, GPa": 154, "supercell": "108 sites, at least 12.37 Å from their images"}, "sites": {"on the Au site": {"solution energy, eV": {"r²SCAN": -1.71, "PBEsol": -2.02, "RPBE": -1.55, "optB86b-vdW": -1.84}, "agreement": "r²SCAN, PBEsol, RPBE and optB86b-vdW put it from -2.02 to -1.55 eV, a spread of 27% of r²SCAN's value.", "in r²SCAN": {"guest's nearest atoms' distances, Å": {"Au": [2.89, 2.89, 2.89, 2.89, 2.89, 2.89, 2.89, 2.89, 2.89, 2.89, 2.89, 2.89]}, "guest's Bader charge, e": 2.0, "guest's Bader volume, Å³": 12.3, "guest's moment, μB": 0.0, "relaxation volume, Å³": 2.9, "those distances in the perfect crystal, Å": {"Au": [2.92, 2.92, 2.92, 2.92, 2.92, 2.92, 2.92, 2.92, 2.92, 2.92, 2.92, 2.92]}, "guest's distance from the site, Å": 0.0, "largest move of a host atom, Å": 0.04, "strain energy of the fixed cell, eV": 0.0, "atoms around the guest (x y z from it, Å)": "Au -2.04 -2.04 0.00; Au 0.00 -2.04 2.04; Au -2.04 0.00 2.04; Au 2.05 0.00 2.04; Au 2.04 -2.04 0.00; Au -2.04 0.00 -2.05; Au 0.00 2.05 2.04; Au -2.04 2.05 0.00; Au 0.00 -2.04 -2.05; Au 2.04 0.00 -2.05; Au 0.00 2.04 -2.05; Au 2.05 2.05 0.00"}}}, "compared": {"each route's highest saddle over the guest on its lowest site, eV": {"by vacancies": {"r²SCAN": 1.8, "PBEsol": 2.13, "RPBE": 1.59, "optB86b-vdW": 2.02}}}, "run_times": ["r²SCAN relaxation of the perfect supercell, in our DFT code (108 atoms): 112 s on 16 vCPUs (AMD EPYC).", "r²SCAN single points at the full cutoff, on the fine mesh with a search for lower electronic states, and on the coarse mesh, in our DFT code, 2 runs (108 atoms): 39 to 40 s each on one H100.", "single points in PBEsol, RPBE, optB86b-vdW, in our DFT code, 2 runs (108 atoms): 16 s each on one H100.", "relaxations of a reference crystal or molecule in each functional, in our DFT code, 4 runs (1 to 2 atoms): 9 to 24 s each on 8 vCPUs (AMD EPYC, Intel Xeon).", "a search for single sites' forms with the learned potential PET-MAD-S 1.6, which only proposes structures (108 atoms): 62 s on 4 vCPUs (Intel Xeon).", "r²SCAN relaxations of one site, in our DFT code (108 atoms): 109 s on 8 vCPUs (AMD EPYC 9755)."]}